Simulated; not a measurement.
{"formula": "Ac3Mg2VO9", "space_group": "P-3m1", "property": "relaxed structure and formation energy", "method": {"name": "r²SCAN", "program": "dft", "known_error": "On oxides and halides in our tests, it missed measured formation enthalpies by 0.07 eV per atom and volumes by 1% on average."}, "notes": ["A learned potential took the relaxation's first steps, and DFT finished it. No distortion of lower symmetry was looked for, except any that an order of spins or orbitals brings, so the crystal may be unstable against one.", "The values with spin–orbit coupling rest on a further run, with no atom moved. All the others leave it out.", "The hull is built from a list of measured and predicted phases of these elements, in the same method. Most of those were relaxed by a learned potential and then loosely by DFT, which in a few left the potential's cell as it was.", "In our tests the cohesive energies of 22 transition metals missed by 0.4 eV per atom on average, and a compound carries its elements' errors in proportion.", "A label such as Ac1 counts that element's sites, in the structure's order.", "The formation energy is relative to hcp Mg, fcc Ac, bcc V and O₂ molecules.", "Our list of phases has no other structure of this formula, so none was compared.", "Actinium has no stable isotope, so this crystal is radioactive.", "The gap in r²SCAN is typically 20 to 30% too narrow, by our tests."], "structure": {"cell": {"a": 5.604, "c": 6.84}, "sites": [["Mg", "2d", "1/3", "2/3", 0.1686], ["Ac", "1a", 0, 0, 0], ["Ac", "2d", "1/3", "2/3", 0.6934], ["V", "1b", 0, 0, 0.5], ["O", "3e", 0.5, 0, 0], ["O", "6i", 0.1581, 0.8419, 0.3427]], "relaxed_in": "r²SCAN", "before_relaxation": {"source": "a calculated one from the Alexandria database", "space_group": "P-3m1", "cell": {"a": 5.653, "c": 6.898}, "sites": [["Mg", "2d", "1/3", "2/3", 0.1695], ["Ac", "1a", 0, 0, 0], ["Ac", "2d", "1/3", "2/3", 0.6967], ["V", "1b", 0, 0, 0.5], ["O", "3e", 0.5, 0, 0], ["O", "6i", 0.1585, 0.8415, 0.3412]]}}, "values": {"formation_energy_eV_per_atom": -3.298, "energy_above_hull_meV_per_atom": 11, "cohesive_energy_eV_per_atom": 6.25, "band_gap_eV": 1.46, "gap_is_direct": false, "least_direct_gap_eV": 1.51, "density_g_per_cm3": 8.25, "volume_Å3_per_atom": 12.4, "magnetic_order": "none", "formation_energy_with_spin_orbit_eV_per_atom": -3.293, "band_gap_with_spin_orbit_eV": 1.39, "least_direct_gap_with_spin_orbit_eV": 1.43, "dimensions_of_bonding": 3, "is_polar": false, "nearest_neighbours_Å": {"V–O": 1.87, "Mg–O": 1.99, "Ac–O": 2.65}, "neighbours": {"Mg": "6 O (3 at 1.99 and 3 at 2.08 Å) [MgO₆ octahedron]", "Ac1": "12 O at 2.80 Å [AcO₁₂ cuboctahedron]", "Ac2": "12 O (3 at 2.65, 6 at 2.81 and 3 at 2.94 Å) [AcO₁₂ cuboctahedron]", "V": "6 O at 1.87 Å [VO₆ octahedron]", "O1": "2 Mg at 1.99 Å (180° apart) and 4 Ac (2 at 2.65 and 2 at 2.80 Å)", "O2": "1 V at 1.87 Å, 1 Mg at 2.08 Å and 4 Ac (1 at 2.80, 2 at 2.81 and 1 at 2.94 Å)"}, "shortest_distances_of_other_pairs_Å": {"Mg–Ac": 3.25, "Ac–V": 3.42, "Ac–Ac": 3.86, "Mg–V": 3.95, "Mg–Mg": 3.97}, "lowest_mixture_of_other_formulas": [{"formula": "AcVO4", "space_group": "I4_1/amd", "share_of_atoms": 0.4, "formation_energy_eV_per_atom": -3.292, "structure_is_by_analogy": true}, {"formula": "Ac2O3", "space_group": "P-3m1", "share_of_atoms": 0.333, "formation_energy_eV_per_atom": -3.6, "structure_is_from": "the Materials Project"}, {"formula": "MgO", "space_group": "Fm-3m", "share_of_atoms": 0.267, "formation_energy_eV_per_atom": -2.973, "structure_is_from": "the Materials Project"}], "energy_above_that_mixture_meV_per_atom": 11}, "notes_on_the_results": {"notes": ["Through its 6 O, Mg shares faces with 8 Ac, and corners with 3 Mg (Mg–O–Mg 180°) and 3 V. Through its 12 O, Ac1 shares faces with 6 Mg, 6 Ac and 2 V, and corners with 12 Ac. Through its 12 O, Ac2 shares faces with 5 Mg, 6 Ac and 3 V, and corners with 12 Ac. Through its 6 O, V shares faces with 8 Ac, and corners with 6 Mg.", "No moments survive from a start with parallel spins.", "The band gap is indirect, from Γ to L. The least direct gap lies at Γ."]}, "run_times": {"relaxation_and_ground_state": ["The learned potential PET-OMat, first guess at the structure, which DFT may not use (15 atoms): 5 s on 4 vCPUs (AMD EPYC).", "r²SCAN single point, 3 runs (15 atoms): from 10 s (36 k-points) to 38 s (288 k-points) on 4 vCPUs (Intel Xeon), summing to 79 s.", "r²SCAN relaxation (15 atoms, 4×4×4 k-mesh, 8 steps): 70 s on 4 vCPUs (Intel Xeon).", "r²SCAN single point with band energies, 2 runs (15 atoms, 4×4×4 k-mesh): 18 s (bands at 9 k-points) and 23 s (bands at 38 k-points) on 4 vCPUs (Intel Xeon).", "r²SCAN+SOC single point with band energies (15 atoms, 36 k-points, bands at 9 k-points): 37 s on 16 vCPUs (Intel Xeon).", "Together these used 23 vCPU-minutes."]}}